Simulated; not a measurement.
{"formula": "HgTe", "space_group": "F-43m", "property": "a first look at the mean thermal expansion and, from orthorhombic up, each axis's", "method": {"name": "quasi-harmonic phonons in a learned potential, starting from the crystal as relaxed in r²SCAN+rVV10", "program": "the learned potential PET-MAD", "settings": {"potential": "PET-MAD"}, "run_in": "PET-MAD", "in_general": "The potential, not DFT, relaxes the crystal, whose phonons are calculated with it pulled and pushed. Grüneisen's relation gives the expansion, at the volume of 0 K. A potential's phonons can change erratically with strain. Which axis expands most is often wrong. The potential gives the forces and stresses. Our own scripts relax the crystal and take its compliance and force constants by finite differences, phonopy interpolates those, and the scripts sum over the modes."}, "values": {"mean_linear_thermal_expansion_at_300_K_by_a_learned_potential_in_10⁻⁶/K": null, "mean_linear_thermal_expansion_from_300_to_1000_K_by_a_learned_potential_in_10⁻⁶/K": null, "mean_Grüneisen_parameter_at_300_K_by_a_learned_potential": null, "thermal_pressure_coefficient_at_300_K_by_a_learned_potential_in_MPa/K": null, "Reuss_bulk_modulus_at_300_K_by_a_learned_potential_in_GPa": null, "heat_capacity_at_constant_pressure_at_300_K_by_a_learned_potential_in_J/(K·mol_of_atoms)": null, "thermal_expansion_along_a_at_300_K_by_a_learned_potential_in_10⁻⁶/K": null, "thermal_expansion_along_b_at_300_K_by_a_learned_potential_in_10⁻⁶/K": null, "thermal_expansion_along_c_at_300_K_by_a_learned_potential_in_10⁻⁶/K": null}, "structure": {"cell": {"a": 6.526}, "sites": [["Hg", "4a", 0, 0, 0], ["Te", "4c", 0.25, 0.25, 0.25]], "relaxed_in": "r²SCAN+rVV10", "starting_structure": "a measured one from the Crystallography Open Database"}, "notes_on_the_results": {"notes": ["Thermal expansion, quasi-harmonic to first order, in the learned potential PET-MAD, which learned r²SCAN. The potential itself relaxed the crystal, to 35.57 Å³ per atom, and every value here is for that structure, which DFT didn't relax. The expansion isn't settled, since some modes change so steeply with strain that the approximation fails by 300 K, as it does near a soft mode or in a very anharmonic crystal. Taken at face value it gives a mean linear coefficient of −0.7 × 10⁻⁶/K. The numbers that follow may be far off, and aren't counted as results. The phonons are on a dense mesh, with the crystal pulled and pushed a little. It leaves out electrons, spins, defects, melting and other changes of phase, and any anharmonicity beyond the modes' shift with strain.", "At 300 K the mean linear coefficient is −0.7 × 10⁻⁶/K. The mean coefficient is −2.6 at 100 K, −1.0 at 200 K, −0.6 at 400 K, −0.5 at 500 K, −0.5 at 700 K, −0.4 at 1000 K and −0.4 at 1300 K, and averages −0.5 from 300 to 1000 K. The modes and the stiffness are kept as at 0 K, so a real crystal's coefficient usually rises further when hot.", "At 300 K the coefficient is the mean Grüneisen parameter, −0.07, times the heat capacity, 1.14 J/(K cm³), over three times the bulk modulus, 38.1 GPa by Reuss's bound, all at the volume that zero-point motion gives at 0 K. The first two multiply to the thermal pressure coefficient, by which the pressure rises at fixed volume: −0.08 MPa/K.", "The lowest third of the modes, at 26 cm⁻¹ on average and with 75% of their kinetic energy on Hg, have a Grüneisen parameter of −3.30, and add −11.2 × 10⁻⁶/K to the mean coefficient. For the middle third (94 cm⁻¹, 57% on Hg) those are 1.41 and 4.7, and for the highest (129 cm⁻¹, 82% on Te) 1.77 and 5.8.", "Modes with a negative Grüneisen parameter, which stiffen as the crystal swells, take 11.3 × 10⁻⁶/K from the mean coefficient, which is more than the rest adds. They lie at 26 cm⁻¹ on average, with 75% of their kinetic energy on Hg.", "Zero-point motion changes the static crystal's volume by +0.21%, and warming to 300 K by a further −0.22%. That leaves the bulk modulus at 38.5 GPa. The heat capacity at 300 K is 24.5 J/(K·mol of atoms) at constant volume, and 24.5 at constant pressure."]}, "run_times": {"this_calculation": ["The learned potential PET-MAD, relaxation (2 atoms): 13 s on 4 vCPUs (AMD EPYC).", "The learned potential PET-MAD, relaxation, and quasi-harmonic phonons in supercells (2-atom unit cell): 43 s on 4 vCPUs (AMD EPYC).", "Together these used 3.7 vCPU-minutes."]}}